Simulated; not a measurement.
{"formula": "FeCo3", "space_group": "Imma", "property": "magnetic moments under pressure", "method": {"name": "r²SCAN, from cells of slightly less and more volume with the shape and atoms relaxed, at 0 K", "program": "dft", "known_error": "In our tests of r²SCAN on three strongly magnetic metals, the net moment's fall with pressure was within 12% of the measured one in two of them, but three times too small in YFe₂, and in 29 crystals whose d ln m/d ln V was 1 or more, another meta-GGA found no magnetic order in half, and typically differed by a factor of two in the rest."}, "notes": ["The remaining notes are on the crystal's structure and ground state.", "r²SCAN puts the magnetic metals Cr, Fe and Co too low in energy beside many of their compounds, so one that has been made can seem unstable, most of all where that element is among its competing phases.", "r²SCAN can give a metal moments that are too large, or that the real one lacks, and can choose the wrong order."], "structure": {"cell": {"a": 2.815, "b": 3.988, "c": 15.935}, "sites": [["Fe", "4e", 0, 0.25, 0.0629], ["Co", "4e", 0, 0.25, 0.3138], ["Co", "4e", 0, 0.25, 0.5628], ["Co", "4e", 0, 0.25, 0.8106]], "relaxed_in": "r²SCAN", "starting_structure": "a calculated one from the Alexandria database"}, "values": {"log_moment_slope_with_log_volume": 0.37, "hydrostatic_bulk_modulus_GPa": 205}, "ground_state": {"method": "r²SCAN", "program": "dft", "energy_above_hull_meV_per_atom": 3, "magnetic_order": "ferromagnetic"}, "notes_on_the_results": {"notes": ["With 2% less and more volume (steps of 0.02 in ln V), and the shape and atoms relaxed, in the same magnetic order, the pressure changes by +4.31 and −3.89 GPa, which is a bulk modulus of 205 GPa. Each 1% of volume changes a by 0.31%, b by 0.34% and c by 0.35%.", "The integral of the spin density's size, which is 2.40 μB per atom, changes by −0.73% when squeezed and by +0.75% when stretched, so d ln m/d ln V is 0.37. The net moment changes by −0.045 and +0.049 μB per formula unit."]}, "run_times": {"this_property": ["r²SCAN relaxation in a fixed cell, 8 runs (8 atoms, 1,200 k-points, spin-polarised): from 18 s (1 step) to 30 s (3 steps) on 16 vCPUs (AMD EPYC), summing to 3.4 min."]}}